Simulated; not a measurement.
{"formula": "BaCaCdCl6", "space_group": "P-31c", "property": "spin–orbit splittings at the band edges", "method": {"name": "r²SCAN with spin–orbit coupling", "program": "dft", "known_error": "In our tests on 11 semiconductors with no atom heavier than tellurium, r²SCAN's split-off energies were typically 5% under the measured ones (in Carrier and Wei, arXiv:cond-mat/0403409), while its gaps are usually too narrow, and its spin splittings have had only one test against measurement (Sakano et al., arXiv:1205.3005)."}, "notes": ["The bands, and so the gap, were made self-consistent with spin–orbit coupling, with no atom moved.", "The crystal has an inversion, which with time reversal keeps every level twofold, so no band's spins are split.", "The remaining notes are on the crystal's structure and ground state.", "The gap of a halide in r²SCAN+rVV10 is typically 25 to 35% too narrow, by our tests."], "values": {"r²SCAN_gap_without_the_coupling_eV": 5.18, "r²SCAN_gap_with_the_coupling_eV": 5.16, "valence_top_at": "Γ", "conduction_bottom_at": "Γ", "valence_spin_splitting_meV": 0, "valence_spin_splitting_coefficient_α_eV_Å": 0, "conduction_spin_splitting_meV": 0, "conduction_spin_splitting_coefficient_α_eV_Å": 0}, "structure": {"cell": {"a": 6.909, "c": 13.088}, "sites": [["Ba", "2b", 0, 0, 0], ["Ca", "2c", "1/3", "2/3", 0.25], ["Cd", "2d", "2/3", "1/3", 0.25], ["Cl", "12i", 0.01, 0.3693, 0.6341]], "relaxed_in": "r²SCAN+rVV10", "starting_structure": "a calculated one from the Alexandria database"}, "ground_state": {"method": "r²SCAN+rVV10", "program": "dft", "energy_above_hull_meV_per_atom": 48, "magnetic_order": "none"}, "notes_on_the_results": {"notes": ["Without the coupling, neither edge is a threefold level that lies clear of the other bands, so no split-off energy is given."]}, "run_times": {"this_property": ["r²SCAN single point, 2 runs (18 atoms): 13 s (32 k-points) and 20 s (75 k-points) on 4 vCPUs (Intel Xeon).", "r²SCAN single point with band energies (18 atoms, 32 k-points, bands at 24 k-points): 11 s on 16 vCPUs (Intel Xeon).", "r²SCAN single point with band energies (18 atoms, 32 k-points, bands at 4 k-points): 13 s on 4 vCPUs (Intel Xeon).", "r²SCAN+SOC single point with band energies (18 atoms, 32 k-points, with a search for the band edges over many further k-points): 27 s on 16 vCPUs (Intel Xeon).", "Together these used 13 vCPU-minutes."]}}